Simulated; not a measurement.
{"formula": "Tl2MnGeTe4", "space_group": "I-42m", "property": "infrared spectrum", "method": {"name": "r²SCAN+rVV10, from the harmonic vibrations at Γ and the Born charges, with those charges from Berry phases, and with the electronic permittivity in PBEsol+U (U = 3.9 eV on Mn)", "program": "dft", "known_error": "In our tests of r²SCAN on 200 measured infrared and Raman lines of 41 crystals, half of the frequencies were within 1.6% and nine in ten within 7%, soft ones worst, but no intensity was compared with a measurement; none of those tests was on a magnet."}, "notes": ["By symmetry, the optical modes are 2A1 + B1, seen in Raman spectra alone; 4B2 + 6E, seen in both Raman and infrared spectra; and 2A2, seen in neither.", "Only a few kinds of bond are examined in naming a mode's motion, so it may also stretch others.", "The magnetic order has less symmetry than the atoms, and the modes are averaged over its domains, so any splitting that it causes is left out.", "The lines are at their harmonic, transverse frequencies. Stability away from Γ wasn't calculated. Intensities are areas, averaged over directions and for a mole of the formula as it's written. A relative one has the largest as 100, and is null where symmetry forbids the line. Brackets give the direction of the field that is absorbed. Only the main shares of the kinetic energy are given.", "The values leave out spin–orbit coupling.", "The remaining notes are on the crystal's structure and ground state.", "Without a U, the gap in r²SCAN+rVV10 of a compound with moments on an open d shell can be several times too narrow.", "With spin–orbit coupling a gap in r²SCAN+rVV10 is usually too narrow, so it needn't be nearer the real one than the gap without.", "r²SCAN+rVV10 can choose the wrong magnetic order, or give one to a crystal that really has none."], "caution": "Some of these results are doubtful; see the notes after them.", "structure": {"cell": {"a": 8.46, "c": 6.931}, "sites": [["Tl", "4c", 0, 0.5, 0], ["Mn", "2a", 0, 0, 0], ["Ge", "2b", 0, 0, 0.5], ["Te", "8i", 0.1711, 0.1711, 0.265]], "relaxed_in": "r²SCAN+rVV10", "starting_structure": "a measured one from the Crystallography Open Database"}, "values": {"infrared_active_lines": 10, "strongest_line_cm-1": null}, "ground_state": {"method": "r²SCAN+rVV10", "program": "dft", "energy_above_hull_meV_per_atom": 0, "magnetic_order": "antiferromagnetic"}, "notes_on_the_results": {"notes": ["Those differ slightly, which adds to the error of any difference between the runs, and can by itself fail a check.", "HSE06 gave no electronic permittivity. The response to a field didn't converge with the k-points of our usual mesh, and no finer one was run. So PBEsol stood in for HSE06, with a U of 3.9 eV on Mn. In our tests PBEsol+U's value was 8 to 34% above HSE06's in seven magnets, and 81% in one with a narrow gap, so it doesn't compare well with another crystal's in HSE06. In PBEsol+U the least direct gap is only 0.28 eV, under our limit of 0.3 eV, below which the response to a field may not be converged. So the spectrum's numbers are only as calculated, and none but the number of lines counts as a value.", "The Born charges, as means over directions and each element's atoms, are 2.51 for Tl, 2.12 for Mn, 2.44 for Ge and −2.40 for Te. A line's dipole needn't follow from the mean Born charges, since their principal values run from 1.50 to 3.36 for Mn and from −2.80 to −1.95 for Te.", "The remaining notes are on the crystal's structure and ground state.", "A non-collinear magnetic order, of which none was calculated, is likely to be lower.", "In its magnetic order, a distortion shifts atoms by up to 0.02 Å, which is averaged out in the structure that is given."]}, "run_times": {"this_property": ["r²SCAN+rVV10 finite-difference Γ-point phonons with their ground state (16 atoms, 96 k-points, spin-polarised): 18 min on 16 vCPUs (Intel Xeon).", "r²SCAN+rVV10 single point with Berry-phase polarisation, 25 runs (16 atoms, 144 k-points, spin-polarised): 39 s to 4.9 min each on 16 vCPUs, summing to 53 min.", "HSE06 single point (16 atoms, 18 k-points, spin-polarised): 3.5 min on 16 vCPUs (Intel Xeon).", "HSE06 DFPT permittivity and Born charges with their ground state (16 atoms, 18 k-points, spin-polarised): 1.7 h on 32 vCPUs (Intel Xeon).", "PBEsol+U single point, 4 runs (16 atoms, spin-polarised): from 16 s (16 k-points, light settings) to 24 s (24 k-points) on 4 vCPUs, summing to 81 s.", "PBEsol+U single point (16 atoms, 96 k-points, spin-polarised): 24 s on 16 vCPUs (Intel Xeon).", "PBEsol+U search for the lowest filling of the orbitals, 2 runs (16 atoms, 9 k-points, spin-polarised, light settings): 22 to 43 s each on 4 vCPUs.", "PBEsol+U single point with band energies, 3 runs (16 atoms, 96 k-points, spin-polarised): from 35 s (bands at 16 k-points) to 60 s (bands at 44 k-points) on 16 vCPUs (Intel Xeon), summing to 2.5 min.", "PBEsol+U DFPT permittivity and Born charges with their ground state (16 atoms, 96 k-points, further k-points of its own for the field's response, spin-polarised): 23 min on 16 vCPUs (Intel Xeon).", "r²SCAN+rVV10 finite-difference Γ-point phonons with their ground state (16 atoms, 360 k-points, spin-polarised): 6.2 h on 16 vCPUs (Intel Xeon).", "Together these used 181 vCPU-hours."]}}